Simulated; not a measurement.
{"formula": "MgSbO2Br", "space_group": "P2_1/m", "property": "effective masses", "method": {"name": "r²SCAN+rVV10 without spin–orbit coupling or phonons, as the bare bands' conductivity masses, averaged over each edge's carriers at 300 K", "program": "The DFT code and BoltzTraP2 26.3.1", "known_error": "In our tests against HSE06 with spin–orbit coupling, r²SCAN's mean masses were 8% off for the electrons of 12 semiconductors and 13% off for the holes of nine, which were mostly too light."}, "notes": ["A carrier's mass is the harmonic mean over directions.", "The distance to the next band is the least at one k-point, among the states within 0.1 eV of the edge.", "Spin–orbit coupling on its heavy atoms can change the masses markedly.", "Coordinates of k are in the reciprocal axes of the conventional cell.", "The remaining notes are on the crystal's structure and ground state.", "The gap in r²SCAN+rVV10 is typically 20 to 30% too narrow, by our tests."], "structure": {"cell": {"a": 6.109, "b": 3.935, "c": 7.33, "beta": 98.92}, "sites": [["Mg", "2e", 0.1154, 0.25, 0.3901], ["Sb", "2e", 0.1834, 0.25, 0.896], ["O", "2e", 0.0009, 0.25, 0.6406], ["O", "2e", 0.9694, 0.25, 0.1043], ["Br", "2e", 0.5141, 0.25, 0.3081]], "relaxed_in": "r²SCAN+rVV10", "starting_structure": "a calculated one from the Alexandria database"}, "values": {"electron_mass_mₑ": 1.2, "electron_masses_by_direction_mₑ": {"along b": 0.67, "at 8° from [10−1]": 1.1, "at 19° from [101]": 6.3}, "electron_density_of_states_mass_mₑ": 2.7, "effective_density_of_conduction_states_at_300_K_per_cm3": 1.1e+20, "conduction_bottom_at": "near k = (0.5, 0.38, −0.5)", "distance_to_the_next_conduction_band_eV": 0.3, "hole_mass_mₑ": 0.87, "hole_masses_by_direction_mₑ": {"at 18° from c": 0.49, "along b": 0.87, "at 18° from the normal to the bc plane": 3.7}, "hole_density_of_states_mass_mₑ": 1.2, "effective_density_of_valence_states_at_300_K_per_cm3": 3.2e+19, "valence_top_at": "zone-boundary point k = (0.5, 0, −0.5)", "distance_to_the_next_valence_band_eV": 1.09}, "ground_state": {"method": "r²SCAN+rVV10", "program": "dft", "energy_above_hull_meV_per_atom": 34, "magnetic_order": "none"}, "run_times": {"this_property": ["r²SCAN+rVV10 single point with band energies, 5 runs (10 atoms, 60 k-points): from 9 s (bands at 84 k-points) to 16 s (bands at 253 k-points) on 16 vCPUs (Intel Xeon), summing to 60 s.", "r²SCAN+rVV10 single point with band energies (10 atoms, 60 k-points, bands at 1 k-point): 7 s on 4 vCPUs (Intel Xeon).", "BoltzTraP2, band interpolation and Boltzmann transport (10 atoms, 3 bands, 587 irreducible k-points): 8 s on 4 vCPUs (AMD EPYC).", "Together these used 17 vCPU-minutes."]}}